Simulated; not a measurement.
{"formula": "Mg3RuZn8", "space_group": "P3m1", "property": "plasma frequency and Fermi velocity", "method": {"name": "r²SCAN", "program": "The DFT code and BoltzTraP2 26.3.1", "known_error": "In our tests on 28 metals, its plasma frequencies missed the measured ones by 13% in the median and were mostly too high, most of all in the magnets Fe and FeSn, at 1.7 and 2.6 times the measured."}, "notes": ["BoltzTraP2 interpolated the bands from 348 irreducible k-points. The sums over the Fermi surface are at 300 K, without spin–orbit coupling. The plasma frequency is Drude's, unscreened. All electrons are taken to have one mean free path λ, which isn't calculated. Correlations that make electrons heavier are left out."], "structure": {"cell": {"a": 5.053, "c": 8.117}, "sites": [["Mg", "1a", 0, 0, 0], ["Mg", "1a", 0, 0, 0.3897], ["Mg", "1b", "1/3", "2/3", 0.5384], ["Ru", "1b", "1/3", "2/3", 0.8979], ["Zn", "1c", "2/3", "1/3", 0.4444], ["Zn", "1c", "2/3", "1/3", 0.9485], ["Zn", "3d", 0.4946, 0.5054, 0.1929], ["Zn", "3d", 0.8366, 0.1634, 0.7071]], "relaxed_in": "r²SCAN", "starting_structure": "a calculated one from the Alexandria database"}, "values": {"plasma_frequency_eV": 2.41, "rms_fermi_velocity_1e5_m_per_s": 4.32, "resistivity_times_mean_free_path_1e-16_ohm_m2": 46.6, "lowest_plasma_frequency_eV": 2.07, "highest_plasma_frequency_eV": 2.57, "resistivity_times_mean_free_path_along_best_axis_1e-16_ohm_m2": 45.1, "resistivity_times_mean_free_path_along_worst_axis_1e-16_ohm_m2": 49.8}, "ground_state": {"method": "r²SCAN", "program": "dft", "energy_above_hull_meV_per_atom": 30, "magnetic_order": "none"}, "notes_on_the_results": {"notes": ["The plasma frequency is 2.57 eV in the ab plane and 2.07 along c, with a root mean square of 2.41. On their own k-mesh, these sums have 0.18 states per eV and atom at the Fermi level.", "The resistivity times λ is 45.1 × 10⁻¹⁶ Ω m² in the ab plane and 49.8 along c, with a harmonic mean of 46.6."]}, "run_times": {"this_property": ["r²SCAN single point with band energies (12 atoms, 288 k-points, bands at 54 k-points): 25 s on 4 vCPUs (AMD EPYC).", "r²SCAN single point with band energies, 4 runs (12 atoms, 288 k-points): from 14 s (bands at 147 k-points) to 36 s (bands at 320 k-points) on 16 vCPUs (AMD EPYC), summing to 1.7 min.", "BoltzTraP2, band interpolation and Boltzmann transport, 3 runs (12 atoms, 4 bands): from 4 s (54 irreducible k-points) to 5 s (348 irreducible k-points) on 4 vCPUs (AMD EPYC), summing to 14 s.", "Together these used 30 vCPU-minutes."]}}